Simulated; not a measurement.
{"material": "LaRh₃ on Si(111)", "family": "metallic compounds on silicon and germanium", "design": {"semiconductor": "Si", "face": "(111)", "contact": "LaRh3"}, "name": "LaRh₃ on Si(111)", "semiconductor": "Si", "semiconductor_face": "(111)", "contact": "LaRh3", "contact_structure": "relaxed from COD 1539391", "contact_space_group": "R-3m", "spin": "none, so any magnetic order is left out", "terminating_element": null, "segregated_element": null, "method": "Periodic cells of alternating semiconductor and contact, each with two interfaces and its own orientation of the contact, which takes the strain. The learned potential PET-MAD chose each cell's endings and arrangement. Our DFT code then relaxed all but the semiconductor's middle in r²SCAN (PAW, 480 eV). A barrier joins r²SCAN's Fermi level to the bulk's HSE06 band edges through the electrostatic potential in that middle, with spin–orbit coupling in the valence edge. It and the interface energy are means of the cell's two interfaces. The interface energy is against the bulk semiconductor and the strained contact, whose strain energy is the learned potential's, at the chemical potentials given, which are in the middle of any range that is left free, and against the pure element for any added atoms. That with no reservoir has each cell at the potentials that favour it least, of those that the two crystals allow. A relaxation has settled once its forces are under 0.12 eV/Å and the next step promises under 0.03 eV, or once they are under 0.35 eV/Å and two steps have gained under 0.03 eV.", "check_against_measurements": {"summary": "This method failed its comparison with measurements on such contacts. Against published barriers of 12 compound contacts on Si and Ge, half of them sputtered nitrides and most with one reading, it was 0.30 eV off (root mean square). The difference between two contacts was 0.36 eV off, which is worse than the 0.26 eV of predicting none, and had the right sign in only 7 of 18 pairs that differ by 0.2 eV or more. Three of the nitrides, including the worst miss, had an amorphous layer at the interface, which the calculation lacks, but it fails without them too. SiGe and interface energies are unchecked. So these values are this method's, and aren't known to be a real contact's.", "properties": {}}, "notes": ["every interface is clean and at 0 K; the search lets the outer 3 to 4 Å of each crystal mix, which for a reactive metal can take up most or all of the contact, as that may be only 11 Å thick", "the search is short and can miss the lowest arrangement, and the barriers have no image lowering or band bending", "the k-mesh is shifted to leave out the zone's centre, so states at a band's very edge aren't sampled; a negative barrier means that the Fermi level lies in the band, and its size is rough", "VASP supplied the band edges' small steps from the k-mesh to the true extrema, and the spin–orbit shift"], "caution": "Some of these results are doubtful; see the notes after them.", "electron_barrier_eV": 0.58, "hole_barrier_eV": 0.54, "hse06_band_gap_eV": 1.12, "interface_energy_J_per_m2": -1.75, "interface_energy_with_no_reservoir_J_per_m2": -1.63, "values_are": "means over the cells", "cells_without_a_result": 0, "barrier_standard_error_eV": 0.1, "barrier_standard_error_is": "from the difference between a cell's two interfaces", "chemical_potentials_against_the_elements_eV": {"Si": 0.0, "La": -1.1, "Rh": -0.37}, "cells": [{"contact_face": "(0001)", "contact_strains_percent": [-4.3, -4.3], "area_angstrom2": 89.7, "formula": "La22Rh65Si120", "electron_barrier_eV": 0.58, "hole_barrier_eV": 0.54, "interface_energy_J_per_m2": -2.03, "rough_electron_barriers_at_the_semiconductors_upper_and_lower_faces_from_the_field_in_its_middle_eV": [0.64, 0.52], "k_mesh": [4, 4, 1], "largest_force_eV_per_angstrom": 0.109, "relaxation_settled": true, "thickest_mixed_layer_angstrom": 4.4, "contact_atoms": 87, "contact_atoms_over_3.6_angstrom_from_the_semiconductors": 40, "structure_from_the_learned_potential": {"lattice_angstrom": [[-1.923, 9.993, 0.0], [-7.693, -6.662, 0.0], [-3.613, -2.914, 42.235]], "species": ["La", "La", "La", "La", "Rh", "Rh", "Rh", "Rh", "La", "La", "La", "La", "Si", "Si", "Si", "Si", "Rh", "Si", "Si", "Rh", "Si", "Rh", "Rh", "Rh", "Rh", "Si", "Rh", "Rh", "Si", "Si", "Si", "Rh", "Si", "Rh", "Rh", "Si", "La", "La", "Si", "Rh", "Si", "Si", "Si", "Si", "Si", "Si", "Si", "Si", "Si", "Si", "Si", "Si", "Si", "Si", "Si", "Si", "Si", "Si", "Si", "Si", "Si", "Si", "Si", "Si", "Si", "Si", "Si", "Si", "Si", "Si", "Si", "Si", "Si", "Si", "Si", "Si", "Si", "Si", "Si", "Si", "Si", "Si", "Si", "Si", "Si", "Si", "Si", "Si", "Si", "Si", "Si", "Si", "Si", "Si", "Si", "Si", "Si", "Si", "Si", "Si", "Si", "Si", "Si", "Si", "Si", "Si", "Si", "Si", "Si", "Si", "Si", "Si", "Si", "Si", "Si", "Si", "Si", "Si", "Si", "Si", "Si", "Si", "Si", "Si", "Si", "Si", "Si", "Si", "Si", "Si", "Si", "Si", "Si", "Rh", "Si", "Rh", "Si", "Rh", "Si", "Si", "Rh", "Rh", "Si", "Rh", "Rh", "Si", "Rh", "Si", "Rh", "Si", "La", "Rh", "Rh", "Rh", "Si", "Si", "Si", "Si", "Rh", "Si", "La", "La", "La", "Rh", "Rh", "Rh", "Rh", "La", "La", "La", "La", "Rh", "Rh", "Rh", "Rh", "Rh", "Rh", "Rh", "Rh", "Rh", "Rh", "Rh", "Rh", "Rh", "Rh", "Rh", "Rh", "La", "La", "La", "La", "Rh", "Rh", "Rh", "Rh", "Rh", "Rh", "Rh", "Rh", "Rh", "Rh", "Rh", "Rh", "Rh", "Rh", "Rh", "Rh"], "cartesian_positions_angstrom": [[-4.934, -1.822, -16.653], [-5.919, 3.188, -16.655], [-2.041, 6.525, -16.5], [-0.889, 1.328, -16.545], [-6.784, 0.336, -15.697], [-1.927, -1.453, -15.541], [-5.937, -4.72, -15.403], [-3.082, 3.805, -15.491], [-3.747, 0.944, -15.296], [-7.806, -2.324, -15.19], [-5.076, 6.067, -15.095], [-8.392, 2.409, -14.627], [-7.564, -4.918, -13.518], [-6.116, -0.184, -13.488], [-4.304, 3.232, -13.42], [-2.941, 7.655, -13.303], [-5.286, -2.731, -13.307], [-2.784, 5.176, -13.4], [-7.085, 4.737, -13.087], [-1.473, -0.002, -13.212], [-3.517, -1.254, -13.148], [-1.862, 2.975, -12.857], [-8.462, -0.218, -12.647], [-4.135, 0.966, -12.618], [-6.37, 2.379, -12.266], [-7.396, -2.627, -12.202], [-5.042, 4.995, -11.995], [-8.73, 3.674, -11.611], [-3.603, -2.784, -11.167], [-1.261, 1.285, -11.21], [-1.86, 5.003, -11.056], [-3.171, 6.931, -10.86], [-8.224, 1.353, -10.892], [-5.608, -3.87, -10.794], [-2.823, -0.565, -10.751], [-6.637, 3.968, -10.454], [-5.931, -0.772, -10.381], [-3.842, 2.524, -10.167], [-2.519, 9.166, -10.114], [-8.358, -3.343, -10.138], [-3.787, 6.688, -8.488], [-5.766, -3.407, -8.497], [-3.628, -0.118, -8.455], [-7.781, 0.282, -8.38], [-5.898, 3.412, -8.19], [-1.879, 3.402, -8.086], [-0.084, -0.016, -8.012], [-7.61, -2.093, -7.605], [-5.705, 1.117, -7.562], [-3.832, -2.279, -7.521], [-3.878, 4.534, -7.502], [-7.786, 4.503, -7.407], [-2.012, 7.757, -7.374], [-1.971, 1.164, -7.394], [-7.693, -2.221, -5.104], [-1.923, 7.773, -5.104], [-5.77, 1.11, -5.104], [-7.693, 4.442, -5.104], [-1.923, 1.11, -5.104], [-3.846, 4.442, -5.104], [-3.846, -2.221, -5.104], [-5.77, -1.11, -4.318], [-7.693, 2.221, -4.318], [-3.846, 2.221, -4.318], [-5.77, 5.552, -4.318], [-7.693, -4.442, -4.318], [-1.923, 5.552, -4.318], [-1.923, -1.11, -4.318], [-5.77, -1.11, -1.963], [-7.693, 2.221, -1.963], [-3.846, 2.221, -1.963], [-5.77, 5.552, -1.963], [-7.693, -4.442, -1.963], [-1.923, 5.552, -1.963], [-1.923, -1.11, -1.963], [-3.846, 0.0, -1.178], [-5.77, 3.331, -1.178], [-1.923, 3.331, -1.178], [-3.846, 6.662, -1.178], [-5.77, -3.331, -1.178], [-7.693, 0.0, -1.178], [-1.923, 9.993, -1.178], [-3.846, 0.0, 1.178], [-5.77, 3.331, 1.178], [-1.923, 3.331, 1.178], [-3.846, 6.662, 1.178], [-5.77, -3.331, 1.178], [-7.693, 0.0, 1.178], [-1.923, 9.993, 1.178], [-1.923, 1.11, 1.963], [-3.846, 4.442, 1.963], [-7.693, -2.221, 1.963], [-1.923, 7.773, 1.963], [-3.846, -2.221, 1.963], [-5.77, 1.11, 1.963], [-7.693, 4.442, 1.963], [-1.923, 1.11, 4.318], [-3.846, 4.442, 4.318], [-7.693, -2.221, 4.318], [-1.923, 7.773, 4.318], [-3.846, -2.221, 4.318], [-5.77, 1.11, 4.318], [-7.693, 4.442, 4.318], [-7.693, -4.442, 5.104], [-1.923, 5.552, 5.104], [-5.77, -1.11, 5.104], [-7.693, 2.221, 5.104], [-1.923, -1.11, 5.104], [-3.846, 2.221, 5.104], [-5.77, 5.552, 5.104], [-1.925, 5.537, 7.426], [-7.683, -4.449, 7.447], [-7.717, 2.183, 7.447], [-1.906, -1.052, 7.463], [-5.799, 5.547, 7.474], [-3.867, 2.244, 7.501], [-5.773, -1.122, 7.499], [-3.846, 6.702, 8.134], [-1.906, 3.323, 8.251], [-5.839, 3.316, 8.261], [-3.843, 0.034, 8.274], [-7.725, -0.036, 8.28], [-9.571, 3.348, 8.29], [-5.79, -3.35, 8.305], [-3.787, 6.812, 10.456], [-1.279, 3.674, 10.503], [-7.947, -0.8, 10.52], [-6.443, 3.237, 10.566], [-9.026, 3.37, 10.626], [-3.813, 0.085, 10.638], [-5.901, -3.476, 10.702], [-3.463, 4.552, 11.134], [-3.789, -2.205, 11.474], [-5.615, 5.312, 11.507], [-1.991, 7.911, 11.506], [-5.831, -1.14, 11.574], [-5.608, 1.303, 11.749], [-7.702, -4.604, 11.854], [-2.567, 1.382, 12.304], [-7.558, 4.283, 12.614], [-8.094, -0.055, 12.788], [-2.135, 3.698, 12.858], [-7.384, -2.444, 12.921], [-4.322, 7.462, 13.248], [-5.268, -3.476, 13.43], [-4.333, 4.57, 13.466], [-0.952, 0.062, 13.529], [-6.939, 1.954, 13.649], [-4.428, 2.164, 13.86], [-1.998, 7.973, 13.952], [-4.905, -0.705, 14.308], [-6.4, 4.057, 14.799], [-2.675, 5.917, 14.794], [-7.978, -3.987, 14.782], [-2.322, 1.45, 14.841], [-5.242, 6.308, 15.048], [-8.175, -1.589, 15.124], [-8.853, 3.835, 15.116], [-7.899, 0.711, 15.45], [-5.947, 1.923, 15.937], [-1.626, -1.19, 16.509], [-3.133, 3.916, 16.468], [-5.684, -4.011, 16.882], [-3.78, 1.243, 16.725], [-8.171, 2.983, 17.191], [-7.566, -2.088, 17.309], [-4.693, 6.428, 17.318], [-1.51, 6.825, 18.104], [-0.897, 1.835, 18.097], [-4.903, -1.05, 18.134], [-5.673, 3.48, 18.515], [-6.143, 6.184, 19.584], [-2.238, 9.36, 19.37], [-5.164, 1.041, 20.008], [-1.318, 4.324, 19.637], [-3.692, 5.255, 19.589], [-7.569, 1.896, 19.975], [-2.776, 0.253, 19.39], [-6.615, -3.107, 19.894], [-4.18, 7.758, 19.794], [-8.058, 4.398, 19.704], [-3.254, 2.718, 19.907], [-7.108, -0.615, 19.826], [-2.74, 4.275, 21.914], [-6.639, 0.674, 22.096], [-1.712, -0.668, 21.795], [-5.494, -4.34, 21.93], [-0.81, 2.004, 21.884], [-4.65, -1.508, 21.933], [-1.862, 6.982, 21.863], [-5.614, 3.423, 22.109], [-4.755, 6.159, 21.883], [-8.617, 3.104, 22.004], [-3.609, 1.172, 22.028], [-7.643, -1.899, 22.022], [-3.234, 2.73, 24.044], [-7.04, -0.634, 24.351], [-4.196, 7.723, 23.884], [-8.051, 4.394, 24.218], [-3.711, 5.24, 24.192], [-7.566, 1.889, 24.262], [-2.736, 0.2, 24.312], [-6.574, -3.117, 24.043], [-1.312, 4.395, 24.183], [-5.138, 1.046, 24.281], [-2.292, 9.369, 24.176], [-6.093, 6.036, 24.277]]}, "structure_relaxed_in_r2scan": {"lattice_angstrom": [[-1.923, 9.993, 0.0], [-7.693, -6.662, 0.0], [-3.636, -2.828, 42.36]], "species": ["La", "La", "La", "La", "Rh", "Rh", "Rh", "Rh", "La", "La", "La", "La", "Si", "Si", "Si", "Si", "Rh", "Si", "Si", "Rh", "Si", "Rh", "Rh", "Rh", "Rh", "Si", "Rh", "Rh", "Si", "Si", "Si", "Rh", "Si", "Rh", "Rh", "Si", "La", "La", "Si", "Rh", "Si", "Si", "Si", "Si", "Si", "Si", "Si", "Si", "Si", "Si", "Si", "Si", "Si", "Si", "Si", "Si", "Si", "Si", "Si", "Si", "Si", "Si", "Si", "Si", "Si", "Si", "Si", "Si", "Si", "Si", "Si", "Si", "Si", "Si", "Si", "Si", "Si", "Si", "Si", "Si", "Si", "Si", "Si", "Si", "Si", "Si", "Si", "Si", "Si", "Si", "Si", "Si", "Si", "Si", "Si", "Si", "Si", "Si", "Si", "Si", "Si", "Si", "Si", "Si", "Si", "Si", "Si", "Si", "Si", "Si", "Si", "Si", "Si", "Si", "Si", "Si", "Si", "Si", "Si", "Si", "Si", "Si", "Si", "Si", "Si", "Si", "Si", "Si", "Si", "Si", "Si", "Si", "Si", "Rh", "Si", "Rh", "Si", "Rh", "Si", "Si", "Rh", "Rh", "Si", "Rh", "Rh", "Si", "Rh", "Si", "Rh", "Si", "La", "Rh", "Rh", "Rh", "Si", "Si", "Si", "Si", "Rh", "Si", "La", "La", "La", "Rh", "Rh", "Rh", "Rh", "La", "La", "La", "La", "Rh", "Rh", "Rh", "Rh", "Rh", "Rh", "Rh", "Rh", "Rh", "Rh", "Rh", "Rh", "Rh", "Rh", "Rh", "Rh", "La", "La", "La", "La", "Rh", "Rh", "Rh", "Rh", "Rh", "Rh", "Rh", "Rh", "Rh", "Rh", "Rh", "Rh", "Rh", "Rh", "Rh", "Rh"], "cartesian_positions_angstrom": [[-4.98, -1.903, -16.73], [-5.894, 3.112, -16.753], [-2.033, 6.505, -16.628], [-0.999, 1.32, -16.62], [-6.766, 0.312, -15.921], [-1.868, -1.496, -15.686], [-6.017, -4.754, -15.508], [-3.149, 3.784, -15.571], [-3.835, 0.848, -15.356], [-7.83, -2.322, -15.23], [-5.075, 6.039, -15.164], [-8.33, 2.398, -14.713], [-7.619, -4.978, -13.586], [-6.272, -0.045, -13.612], [-4.344, 3.207, -13.492], [-2.901, 7.606, -13.453], [-5.34, -2.753, -13.357], [-2.826, 5.165, -13.419], [-7.126, 4.819, -13.108], [-1.524, -0.095, -13.246], [-3.549, -1.34, -13.074], [-1.918, 2.941, -12.963], [-8.549, -0.196, -12.661], [-4.208, 0.915, -12.689], [-6.361, 2.45, -12.373], [-7.465, -2.688, -12.24], [-5.033, 4.985, -11.969], [-8.753, 3.651, -11.668], [-3.629, -2.802, -11.074], [-1.26, 1.32, -11.289], [-1.857, 5.038, -11.036], [-3.184, 6.949, -10.8], [-8.335, 1.335, -10.915], [-5.642, -3.87, -10.799], [-2.856, -0.536, -10.798], [-6.69, 3.958, -10.498], [-5.954, -0.69, -10.543], [-3.882, 2.552, -10.245], [-2.568, 9.22, -10.114], [-8.375, -3.331, -10.114], [-3.791, 6.702, -8.472], [-5.782, -3.364, -8.486], [-3.658, -0.118, -8.469], [-7.786, 0.239, -8.364], [-5.918, 3.407, -8.21], [-1.904, 3.392, -8.089], [-0.088, 0.0, -8.016], [-7.64, -2.089, -7.58], [-5.723, 1.108, -7.565], [-3.84, -2.278, -7.517], [-3.892, 4.536, -7.513], [-7.794, 4.53, -7.417], [-2.006, 7.774, -7.369], [-1.992, 1.149, -7.392], [-7.693, -2.221, -5.104], [-1.923, 7.773, -5.104], [-5.77, 1.11, -5.104], [-7.693, 4.442, -5.104], [-1.923, 1.11, -5.104], [-3.846, 4.442, -5.104], [-3.846, -2.221, -5.104], [-5.77, -1.11, -4.318], [-7.693, 2.221, -4.318], [-3.846, 2.221, -4.318], [-5.77, 5.552, -4.318], [-7.693, -4.442, -4.318], [-1.923, 5.552, -4.318], [-1.923, -1.11, -4.318], [-5.77, -1.11, -1.963], [-7.693, 2.221, -1.963], [-3.846, 2.221, -1.963], [-5.77, 5.552, -1.963], [-7.693, -4.442, -1.963], [-1.923, 5.552, -1.963], [-1.923, -1.11, -1.963], [-3.846, 0.0, -1.178], [-5.77, 3.331, -1.178], [-1.923, 3.331, -1.178], [-3.846, 6.662, -1.178], [-5.77, -3.331, -1.178], [-7.693, 0.0, -1.178], [-1.923, 9.993, -1.178], [-3.846, 0.0, 1.178], [-5.77, 3.331, 1.178], [-1.923, 3.331, 1.178], [-3.846, 6.662, 1.178], [-5.77, -3.331, 1.178], [-7.693, 0.0, 1.178], [-1.923, 9.993, 1.178], [-1.923, 1.11, 1.963], [-3.846, 4.442, 1.963], [-7.693, -2.221, 1.963], [-1.923, 7.773, 1.963], [-3.846, -2.221, 1.963], [-5.77, 1.11, 1.963], [-7.693, 4.442, 1.963], [-1.923, 1.11, 4.318], [-3.846, 4.442, 4.318], [-7.693, -2.221, 4.318], [-1.923, 7.773, 4.318], [-3.846, -2.221, 4.318], [-5.77, 1.11, 4.318], [-7.693, 4.442, 4.318], [-7.693, -4.442, 5.104], [-1.923, 5.552, 5.104], [-5.77, -1.11, 5.104], [-7.693, 2.221, 5.104], [-1.923, -1.11, 5.104], [-3.846, 2.221, 5.104], [-5.77, 5.552, 5.104], [-1.918, 5.535, 7.434], [-7.679, -4.452, 7.454], [-7.729, 2.199, 7.44], [-1.912, -1.055, 7.454], [-5.804, 5.549, 7.477], [-3.86, 2.252, 7.498], [-5.774, -1.118, 7.499], [-3.843, 6.703, 8.118], [-1.901, 3.321, 8.269], [-5.84, 3.311, 8.238], [-3.843, 0.035, 8.239], [-7.722, -0.015, 8.281], [-9.583, 3.346, 8.295], [-5.789, -3.34, 8.308], [-3.743, 6.89, 10.428], [-1.168, 3.676, 10.498], [-7.873, -0.815, 10.513], [-6.353, 3.22, 10.552], [-8.975, 3.335, 10.628], [-3.757, 0.063, 10.578], [-5.831, -3.444, 10.704], [-3.314, 4.652, 11.085], [-3.766, -2.203, 11.467], [-5.475, 5.314, 11.446], [-2.011, 7.962, 11.61], [-5.766, -1.072, 11.581], [-5.402, 1.356, 11.722], [-7.62, -4.643, 11.86], [-2.483, 1.347, 12.219], [-7.464, 4.338, 12.474], [-8.11, -0.109, 12.775], [-2.073, 3.643, 12.78], [-7.322, -2.468, 12.906], [-4.252, 7.379, 13.2], [-5.188, -3.474, 13.364], [-4.278, 4.51, 13.381], [-0.987, -0.024, 13.532], [-6.861, 1.787, 13.605], [-4.362, 2.138, 13.83], [-1.968, 7.913, 14.034], [-4.782, -0.745, 14.295], [-6.448, 3.968, 14.634], [-2.614, 5.779, 14.7], [-7.959, -4.08, 14.732], [-2.302, 1.452, 14.815], [-5.171, 6.228, 15.031], [-8.084, -1.653, 15.098], [-8.833, 3.756, 15.043], [-7.849, 0.627, 15.446], [-5.909, 1.875, 15.878], [-1.596, -1.149, 16.532], [-3.111, 3.975, 16.481], [-5.694, -4.062, 16.825], [-3.762, 1.24, 16.689], [-8.189, 2.922, 17.172], [-7.576, -2.063, 17.328], [-4.786, 6.506, 17.35], [-1.572, 6.844, 18.124], [-0.931, 1.877, 18.101], [-4.926, -1.029, 18.116], [-5.703, 3.532, 18.387], [-6.166, 6.199, 19.686], [-2.285, 9.454, 19.502], [-5.205, 1.102, 19.887], [-1.355, 4.408, 19.703], [-3.742, 5.333, 19.637], [-7.609, 1.933, 19.853], [-2.792, 0.32, 19.582], [-6.645, -3.059, 19.767], [-4.23, 7.817, 19.696], [-8.063, 4.443, 19.758], [-3.313, 2.793, 19.815], [-7.134, -0.567, 19.885], [-2.801, 4.256, 21.875], [-6.583, 0.91, 22.06], [-1.795, -0.726, 21.824], [-5.635, -4.121, 21.915], [-0.884, 1.933, 21.869], [-4.708, -1.402, 21.947], [-1.826, 6.949, 21.871], [-5.668, 3.624, 21.998], [-4.727, 6.376, 21.932], [-8.634, 2.982, 22.016], [-3.781, 1.234, 22.039], [-7.597, -2.054, 22.008], [-3.293, 2.773, 24.066], [-7.116, -0.577, 24.234], [-4.244, 7.772, 24.095], [-8.095, 4.426, 24.153], [-3.744, 5.282, 24.12], [-7.61, 1.94, 24.242], [-2.805, 0.252, 24.221], [-6.63, -3.086, 24.22], [-1.353, 4.421, 24.091], [-5.203, 1.099, 24.38], [-2.341, 9.43, 24.204], [-6.146, 6.064, 24.12]]}}, {"contact_face": "(01-12)", "contact_strains_percent": [-4.3, -6.0], "area_angstrom2": 89.7, "formula": "La17Rh49Si113", "electron_barrier_eV": 0.68, "hole_barrier_eV": 0.43, "interface_energy_J_per_m2": -1.7, "depth_of_the_deepest_atom_whose_bonding_differs_from_the_bulks_angstrom": 3.9, "k_mesh": [4, 4, 1], "largest_force_eV_per_angstrom": 0.076, "relaxation_settled": true, "thickest_mixed_layer_angstrom": 5.0, "contact_atoms": 66, "contact_atoms_over_3.6_angstrom_from_the_semiconductors": 17, "structure_from_the_learned_potential": {"lattice_angstrom": [[-1.923, 9.993, 0.0], [-7.693, -6.662, 0.0], [-0.168, -1.561, 37.384]], "species": ["Si", "Si", "Rh", "Rh", "La", "La", "Rh", "Rh", "Rh", "Rh", "Si", "La", "La", "Si", "Rh", "Si", "Si", "Si", "Rh", "Si", "Si", "Rh", "Rh", "Rh", "Si", "Si", "Si", "Si", "Si", "Si", "Rh", "Si", "Si", "Si", "Si", "Si", "Si", "Si", "Si", "Si", "Si", "Si", "Si", "Si", "Si", "Si", "Si", "Si", "Si", "Si", "Si", "Si", "Si", "Si", "Si", "Si", "Si", "Si", "Si", "Si", "Si", "Si", "Si", "Si", "Si", "Si", "Si", "Si", "Si", "Si", "Si", "Si", "Si", "Si", "Si", "Si", "Si", "Si", "Si", "Si", "Si", "Si", "Si", "Si", "Si", "Si", "Si", "Si", "Si", "Si", "Si", "Si", "Si", "Si", "Si", "Si", "Si", "Si", "Si", "Si", "Si", "Si", "Si", "Si", "Si", "Si", "Si", "Si", "Si", "Si", "Si", "Si", "Si", "Si", "Si", "Si", "Rh", "Rh", "Si", "Si", "Si", "Si", "La", "Rh", "Si", "Si", "Si", "Si", "Rh", "Si", "Rh", "Rh", "Rh", "Rh", "La", "Si", "La", "Si", "Si", "Rh", "Rh", "Si", "Rh", "La", "La", "Rh", "Rh", "La", "La", "Rh", "Rh", "Rh", "Rh", "Rh", "Rh", "Rh", "Rh", "Rh", "Rh", "Rh", "Rh", "La", "La", "Rh", "Rh", "Rh", "Rh", "La", "La", "Rh", "Rh", "La", "La", "Rh", "Rh", "Rh", "Rh", "Rh", "Rh"], "cartesian_positions_angstrom": [[-1.828, 4.719, -14.99], [-2.7, 0.938, -14.814], [-3.869, 5.87, -14.808], [-0.512, 0.166, -14.852], [-4.97, -2.996, -14.455], [-5.947, 1.217, -14.412], [-2.597, -1.442, -14.048], [-3.392, 3.055, -14.061], [-7.491, 3.878, -14.019], [-7.687, -1.336, -13.741], [-5.273, 4.361, -13.546], [-1.598, 7.804, -13.434], [-7.709, -4.185, -13.058], [-4.536, 6.539, -12.555], [-2.25, 0.947, -12.103], [-4.161, 2.257, -11.944], [-7.666, 3.228, -11.774], [-2.438, -1.276, -11.67], [-6.496, 5.391, -11.691], [-1.472, 5.148, -11.65], [-6.73, -1.056, -11.648], [-3.8, 4.528, -11.536], [-6.22, 1.245, -11.298], [-2.87, 7.103, -10.763], [-2.182, 9.582, -10.712], [-2.021, 2.994, -10.691], [-5.837, -2.972, -10.658], [-4.242, 0.026, -10.622], [-5.672, 3.536, -10.426], [-8.228, 0.318, -10.301], [-3.686, -2.305, -9.968], [-3.746, 6.658, -8.474], [-0.01, -0.014, -8.339], [-1.926, 3.27, -8.319], [-5.734, -3.289, -8.297], [-3.836, -0.023, -8.286], [-5.733, 3.338, -8.133], [-7.736, 0.03, -8.079], [-7.705, 4.459, -7.51], [-3.793, 4.486, -7.484], [-7.698, -2.239, -7.482], [-1.906, 1.082, -7.479], [-3.754, -2.253, -7.461], [-1.978, 7.808, -7.412], [-5.751, 1.085, -7.435], [-7.693, -2.221, -5.104], [-1.923, 7.773, -5.104], [-5.77, 1.11, -5.104], [-7.693, 4.442, -5.104], [-1.923, 1.11, -5.104], [-3.846, 4.442, -5.104], [-3.846, -2.221, -5.104], [-5.77, -1.11, -4.318], [-7.693, 2.221, -4.318], [-3.846, 2.221, -4.318], [-5.77, 5.552, -4.318], [-7.693, -4.442, -4.318], [-1.923, 5.552, -4.318], [-1.923, -1.11, -4.318], [-5.77, -1.11, -1.963], [-7.693, 2.221, -1.963], [-3.846, 2.221, -1.963], [-5.77, 5.552, -1.963], [-7.693, -4.442, -1.963], [-1.923, 5.552, -1.963], [-1.923, -1.11, -1.963], [-3.846, 0.0, -1.178], [-5.77, 3.331, -1.178], [-1.923, 3.331, -1.178], [-3.846, 6.662, -1.178], [-5.77, -3.331, -1.178], [-7.693, 0.0, -1.178], [-1.923, 9.993, -1.178], [-3.846, 0.0, 1.178], [-5.77, 3.331, 1.178], [-1.923, 3.331, 1.178], [-3.846, 6.662, 1.178], [-5.77, -3.331, 1.178], [-7.693, 0.0, 1.178], [-1.923, 9.993, 1.178], [-1.923, 1.11, 1.963], [-3.846, 4.442, 1.963], [-7.693, -2.221, 1.963], [-1.923, 7.773, 1.963], [-3.846, -2.221, 1.963], [-5.77, 1.11, 1.963], [-7.693, 4.442, 1.963], [-1.923, 1.11, 4.318], [-3.846, 4.442, 4.318], [-7.693, -2.221, 4.318], [-1.923, 7.773, 4.318], [-3.846, -2.221, 4.318], [-5.77, 1.11, 4.318], [-7.693, 4.442, 4.318], [-7.693, -4.442, 5.104], [-1.923, 5.552, 5.104], [-5.77, -1.11, 5.104], [-7.693, 2.221, 5.104], [-1.923, -1.11, 5.104], [-3.846, 2.221, 5.104], [-5.77, 5.552, 5.104], [-5.776, -1.183, 7.394], [-1.984, -1.11, 7.43], [-7.719, -4.353, 7.527], [-7.708, 2.21, 7.515], [-5.798, 5.575, 7.484], [-3.825, 2.204, 7.536], [-1.922, 5.514, 7.41], [-3.795, 6.678, 8.166], [-5.743, 3.353, 8.27], [-0.113, 0.056, 8.221], [-7.673, -0.109, 8.233], [-1.962, 3.403, 8.48], [-3.927, -0.081, 8.262], [-5.774, -3.31, 8.439], [-3.029, 6.58, 10.375], [-2.021, 4.397, 10.743], [-5.008, 3.423, 10.484], [-0.724, 0.358, 10.492], [-4.212, -1.021, 10.462], [-7.491, -1.105, 10.472], [-1.922, 2.182, 11.274], [-7.728, 2.101, 10.603], [-5.671, -2.821, 10.782], [-6.462, 5.187, 11.099], [-7.715, -2.992, 11.972], [-2.975, 8.453, 11.833], [-4.077, 4.976, 11.951], [-5.014, 7.136, 11.922], [-4.736, 1.44, 11.557], [-2.884, 0.076, 12.062], [-5.903, -0.414, 12.309], [-3.444, 2.96, 12.934], [-6.311, 4.004, 13.117], [-1.323, 6.285, 13.301], [-5.19, -3.622, 13.32], [-7.644, -5.68, 13.405], [-3.929, -1.527, 13.643], [-6.267, 1.649, 13.565], [-7.235, -2.717, 14.267], [-3.405, 8.478, 14.145], [-1.855, 3.443, 14.633], [-8.248, 2.217, 14.658], [-3.375, 0.799, 15.268], [-4.423, 5.577, 15.073], [-4.838, -2.307, 15.606], [-5.677, 2.62, 15.647], [-6.656, -0.149, 16.104], [-7.592, 4.809, 16.16], [-0.82, 2.31, 16.419], [-1.989, 7.348, 16.215], [-1.332, 4.962, 16.376], [-0.488, -0.176, 16.551], [-3.298, 3.245, 16.688], [-2.446, -1.85, 16.653], [-2.479, 0.82, 17.974], [-3.467, 5.794, 17.758], [-4.954, 1.545, 18.071], [-4.027, -3.46, 17.886], [-4.422, -0.937, 18.017], [-5.403, 4.036, 17.991], [-7.93, 2.207, 18.26], [-7.026, -2.728, 18.242], [-8.929, -0.41, 18.888], [-7.848, -5.487, 18.938], [-6.398, -0.143, 19.607], [-7.278, 4.975, 19.597], [-3.393, 8.458, 19.505], [-2.502, 3.415, 19.418], [-3.842, 0.3, 20.453], [-4.768, 5.424, 20.139], [-4.652, -2.351, 20.577], [-5.672, 2.602, 20.787], [-8.162, -1.647, 21.133], [-8.716, 3.475, 21.153], [-8.212, 0.956, 21.169], [-7.215, -3.939, 21.123], [-2.739, 6.255, 21.292], [-1.527, 1.097, 21.429]]}, "structure_relaxed_in_r2scan": {"lattice_angstrom": [[-1.923, 9.993, 0.0], [-7.693, -6.662, 0.0], [-0.301, -1.53, 37.434]], "species": ["Si", "Si", "Rh", "Rh", "La", "La", "Rh", "Rh", "Rh", "Rh", "Si", "La", "La", "Si", "Rh", "Si", "Si", "Si", "Rh", "Si", "Si", "Rh", "Rh", "Rh", "Si", "Si", "Si", "Si", "Si", "Si", "Rh", "Si", "Si", "Si", "Si", "Si", "Si", "Si", "Si", "Si", "Si", "Si", "Si", "Si", "Si", "Si", "Si", "Si", "Si", "Si", "Si", "Si", "Si", "Si", "Si", "Si", "Si", "Si", "Si", "Si", "Si", "Si", "Si", "Si", "Si", "Si", "Si", "Si", "Si", "Si", "Si", "Si", "Si", "Si", "Si", "Si", "Si", "Si", "Si", "Si", "Si", "Si", "Si", "Si", "Si", "Si", "Si", "Si", "Si", "Si", "Si", "Si", "Si", "Si", "Si", "Si", "Si", "Si", "Si", "Si", "Si", "Si", "Si", "Si", "Si", "Si", "Si", "Si", "Si", "Si", "Si", "Si", "Si", "Si", "Si", "Si", "Rh", "Rh", "Si", "Si", "Si", "Si", "La", "Rh", "Si", "Si", "Si", "Si", "Rh", "Si", "Rh", "Rh", "Rh", "Rh", "La", "Si", "La", "Si", "Si", "Rh", "Rh", "Si", "Rh", "La", "La", "Rh", "Rh", "La", "La", "Rh", "Rh", "Rh", "Rh", "Rh", "Rh", "Rh", "Rh", "Rh", "Rh", "Rh", "Rh", "La", "La", "Rh", "Rh", "Rh", "Rh", "La", "La", "Rh", "Rh", "La", "La", "Rh", "Rh", "Rh", "Rh", "Rh", "Rh"], "cartesian_positions_angstrom": [[-1.896, 4.711, -14.958], [-2.64, 0.935, -14.845], [-3.917, 5.88, -14.796], [-0.424, 0.145, -14.904], [-4.976, -3.012, -14.413], [-5.889, 1.182, -14.353], [-2.538, -1.416, -13.986], [-3.385, 3.039, -14.028], [-7.458, 3.832, -14.032], [-7.688, -1.401, -13.78], [-5.256, 4.342, -13.503], [-1.607, 7.746, -13.46], [-7.732, -4.293, -12.987], [-4.554, 6.557, -12.521], [-2.382, 0.928, -12.21], [-4.182, 2.312, -11.907], [-7.65, 3.203, -11.762], [-2.367, -1.254, -11.607], [-6.508, 5.388, -11.688], [-1.454, 5.083, -11.683], [-6.698, -1.052, -11.723], [-3.843, 4.565, -11.47], [-6.194, 1.221, -11.275], [-2.844, 7.074, -10.717], [-2.09, 9.414, -10.629], [-2.064, 2.988, -10.703], [-5.796, -2.924, -10.677], [-4.247, -0.021, -10.623], [-5.704, 3.532, -10.393], [-8.217, 0.266, -10.348], [-3.669, -2.341, -9.954], [-3.767, 6.656, -8.437], [-0.001, -0.009, -8.308], [-1.936, 3.269, -8.334], [-5.734, -3.281, -8.308], [-3.853, -0.002, -8.28], [-5.74, 3.339, -8.098], [-7.742, 0.04, -8.089], [-7.709, 4.477, -7.501], [-3.796, 4.484, -7.48], [-7.706, -2.234, -7.495], [-1.917, 1.089, -7.48], [-3.748, -2.237, -7.455], [-1.986, 7.806, -7.413], [-5.762, 1.088, -7.429], [-7.693, -2.221, -5.104], [-1.923, 7.773, -5.104], [-5.77, 1.11, -5.104], [-7.693, 4.442, -5.104], [-1.923, 1.11, -5.104], [-3.846, 4.442, -5.104], [-3.846, -2.221, -5.104], [-5.77, -1.11, -4.318], [-7.693, 2.221, -4.318], [-3.846, 2.221, -4.318], [-5.77, 5.552, -4.318], [-7.693, -4.442, -4.318], [-1.923, 5.552, -4.318], [-1.923, -1.11, -4.318], [-5.77, -1.11, -1.963], [-7.693, 2.221, -1.963], [-3.846, 2.221, -1.963], [-5.77, 5.552, -1.963], [-7.693, -4.442, -1.963], [-1.923, 5.552, -1.963], [-1.923, -1.11, -1.963], [-3.846, 0.0, -1.178], [-5.77, 3.331, -1.178], [-1.923, 3.331, -1.178], [-3.846, 6.662, -1.178], [-5.77, -3.331, -1.178], [-7.693, 0.0, -1.178], [-1.923, 9.993, -1.178], [-3.846, 0.0, 1.178], [-5.77, 3.331, 1.178], [-1.923, 3.331, 1.178], [-3.846, 6.662, 1.178], [-5.77, -3.331, 1.178], [-7.693, 0.0, 1.178], [-1.923, 9.993, 1.178], [-1.923, 1.11, 1.963], [-3.846, 4.442, 1.963], [-7.693, -2.221, 1.963], [-1.923, 7.773, 1.963], [-3.846, -2.221, 1.963], [-5.77, 1.11, 1.963], [-7.693, 4.442, 1.963], [-1.923, 1.11, 4.318], [-3.846, 4.442, 4.318], [-7.693, -2.221, 4.318], [-1.923, 7.773, 4.318], [-3.846, -2.221, 4.318], [-5.77, 1.11, 4.318], [-7.693, 4.442, 4.318], [-7.693, -4.442, 5.104], [-1.923, 5.552, 5.104], [-5.77, -1.11, 5.104], [-7.693, 2.221, 5.104], [-1.923, -1.11, 5.104], [-3.846, 2.221, 5.104], [-5.77, 5.552, 5.104], [-5.755, -1.199, 7.4], [-1.969, -1.121, 7.426], [-7.686, -4.363, 7.523], [-7.666, 2.21, 7.506], [-5.787, 5.562, 7.497], [-3.8, 2.196, 7.503], [-1.906, 5.486, 7.424], [-3.78, 6.667, 8.159], [-5.683, 3.342, 8.283], [-0.079, 0.037, 8.193], [-7.655, -0.108, 8.215], [-1.934, 3.352, 8.469], [-3.909, -0.065, 8.254], [-5.756, -3.319, 8.455], [-3.075, 6.602, 10.386], [-1.981, 4.478, 10.69], [-5.076, 3.456, 10.543], [-0.713, 0.37, 10.458], [-4.196, -0.973, 10.442], [-7.453, -1.076, 10.454], [-1.862, 2.218, 11.165], [-7.691, 2.127, 10.636], [-5.64, -2.768, 10.8], [-6.459, 5.229, 11.155], [-7.718, -2.974, 11.928], [-2.934, 8.489, 11.832], [-4.07, 5.004, 11.964], [-4.984, 7.188, 11.912], [-4.68, 1.441, 11.487], [-2.884, 0.052, 12.09], [-5.896, -0.363, 12.259], [-3.376, 2.958, 12.818], [-6.39, 3.97, 13.156], [-1.31, 6.293, 13.286], [-5.157, -3.614, 13.356], [-7.651, -5.646, 13.373], [-3.878, -1.552, 13.681], [-6.262, 1.642, 13.554], [-7.222, -2.683, 14.21], [-3.363, 8.491, 14.171], [-1.825, 3.435, 14.574], [-8.262, 2.193, 14.62], [-3.389, 0.843, 15.234], [-4.435, 5.512, 15.068], [-4.847, -2.309, 15.604], [-5.707, 2.598, 15.666], [-6.669, -0.13, 16.116], [-7.619, 4.796, 16.118], [-0.841, 2.271, 16.335], [-1.974, 7.331, 16.247], [-1.394, 4.94, 16.296], [-0.487, -0.188, 16.515], [-3.348, 3.198, 16.785], [-2.466, -1.854, 16.666], [-2.496, 0.789, 17.921], [-3.491, 5.754, 17.722], [-4.974, 1.532, 18.097], [-4.056, -3.484, 17.878], [-4.476, -0.96, 17.998], [-5.49, 4.014, 18.003], [-7.961, 2.234, 18.273], [-7.079, -2.744, 18.208], [-8.968, -0.402, 18.868], [-7.952, -5.511, 19.018], [-6.428, -0.154, 19.672], [-7.369, 4.974, 19.592], [-3.442, 8.394, 19.517], [-2.561, 3.398, 19.441], [-3.829, 0.284, 20.376], [-4.828, 5.457, 20.102], [-4.739, -2.384, 20.607], [-5.736, 2.609, 20.822], [-8.172, -1.601, 21.135], [-8.771, 3.534, 21.246], [-8.282, 0.982, 21.171], [-7.346, -3.909, 21.092], [-2.784, 6.185, 21.323], [-1.631, 1.148, 21.529]]}}, {"contact_face": "(01-12)", "contact_strains_percent": [-4.3, -6.0], "area_angstrom2": 89.7, "formula": "La20Rh56Si112", "electron_barrier_eV": 0.46, "hole_barrier_eV": 0.66, "interface_energy_J_per_m2": -1.64, "rough_electron_barriers_at_the_semiconductors_upper_and_lower_faces_from_the_field_in_its_middle_eV": [0.06, 0.85], "depth_of_the_deepest_atom_whose_bonding_differs_from_the_bulks_angstrom": 4.0, "k_mesh": [4, 4, 1], "largest_force_eV_per_angstrom": 0.066, "relaxation_settled": true, "thickest_mixed_layer_angstrom": 4.7, "contact_atoms": 76, "contact_atoms_over_3.6_angstrom_from_the_semiconductors": 33, "structure_from_the_learned_potential": {"lattice_angstrom": [[-1.923, 9.993, 0.0], [-7.693, -6.662, 0.0], [2.745, 2.929, 38.937]], "species": ["La", "La", "Rh", "Rh", "La", "Rh", "La", "Si", "Rh", "Rh", "La", "Si", "Si", "Si", "La", "Rh", "Si", "Rh", "Si", "Si", "Si", "Si", "Si", "Rh", "Rh", "Rh", "Rh", "Si", "Rh", "Rh", "Si", "Si", "Si", "Rh", "Si", "Si", "Si", "Si", "Si", "Si", "Si", "Si", "Si", "Si", "Si", "Si", "Si", "Si", "Si", "Si", "Si", "Si", "Si", "Si", "Si", "Si", "Si", "Si", "Si", "Si", "Si", "Si", "Si", "Si", "Si", "Si", "Si", "Si", "Si", "Si", "Si", "Si", "Si", "Si", "Si", "Si", "Si", "Si", "Si", "Si", "Si", "Si", "Si", "Si", "Si", "Si", "Si", "Si", "Si", "Si", "Si", "Si", "Si", "Si", "Si", "Si", "Si", "Si", "Si", "Si", "Si", "Si", "Si", "Si", "Si", "Si", "Si", "Si", "Si", "Si", "Si", "Si", "Si", "Si", "Si", "Si", "Si", "Si", "Rh", "La", "La", "Si", "Si", "Si", "Si", "Si", "Si", "Si", "Si", "Rh", "Rh", "Rh", "Si", "Rh", "Rh", "Si", "La", "Si", "Si", "Rh", "Si", "La", "Si", "Rh", "Rh", "Rh", "La", "La", "Rh", "Rh", "La", "La", "Rh", "Rh", "Rh", "Rh", "Rh", "Rh", "Rh", "Rh", "Rh", "Rh", "Rh", "Rh", "La", "La", "Rh", "Rh", "La", "La", "Rh", "Rh", "Rh", "Rh", "La", "La", "Rh", "Rh", "Rh", "Rh", "Rh", "Rh", "Rh", "Rh", "Rh", "Rh", "Rh", "Rh"], "cartesian_positions_angstrom": [[-2.758, -2.305, -15.948], [-7.586, -0.664, -15.903], [-5.615, -2.828, -15.362], [-2.844, 5.457, -15.03], [-5.533, 4.4, -14.51], [-4.766, -0.508, -14.561], [-1.284, 2.945, -14.513], [-8.844, 3.551, -14.309], [-1.975, 7.994, -14.171], [-6.184, -4.489, -13.319], [-6.412, 1.273, -13.301], [-4.527, -2.563, -13.218], [-1.34, 5.922, -13.134], [-3.804, 6.858, -13.054], [-2.381, -0.097, -13.076], [-6.968, -1.852, -12.71], [-3.797, 2.533, -12.158], [-3.247, 4.832, -12.01], [-9.162, 1.799, -11.94], [-7.641, 3.74, -11.824], [-7.313, -4.171, -11.353], [-1.145, 4.479, -11.048], [-5.85, -0.874, -10.961], [-5.135, -3.117, -10.865], [-5.53, 3.47, -10.778], [-8.082, -0.024, -10.75], [-1.86, 2.328, -10.767], [-4.911, 5.811, -10.616], [-3.304, 7.624, -10.622], [-4.262, 0.753, -10.544], [-0.597, 0.208, -10.413], [-3.476, -1.46, -10.377], [-6.441, 1.458, -10.035], [-8.047, 4.523, -9.687], [-1.857, 3.248, -8.452], [-5.704, -3.307, -8.451], [-5.698, 3.366, -8.356], [-3.818, 6.677, -8.336], [-7.76, -0.066, -8.348], [-3.81, 0.003, -8.243], [-9.579, 3.333, -8.126], [-3.731, 4.421, -7.529], [-5.78, 1.088, -7.488], [-7.653, -2.292, -7.52], [-1.899, 7.746, -7.464], [-3.825, -2.265, -7.453], [-1.903, 1.126, -7.439], [-7.55, 4.465, -7.38], [-7.693, -2.221, -5.104], [-1.923, 7.773, -5.104], [-5.77, 1.11, -5.104], [-7.693, 4.442, -5.104], [-1.923, 1.11, -5.104], [-3.846, 4.442, -5.104], [-3.846, -2.221, -5.104], [-5.77, -1.11, -4.318], [-7.693, 2.221, -4.318], [-3.846, 2.221, -4.318], [-5.77, 5.552, -4.318], [-7.693, -4.442, -4.318], [-1.923, 5.552, -4.318], [-1.923, -1.11, -4.318], [-5.77, -1.11, -1.963], [-7.693, 2.221, -1.963], [-3.846, 2.221, -1.963], [-5.77, 5.552, -1.963], [-7.693, -4.442, -1.963], [-1.923, 5.552, -1.963], [-1.923, -1.11, -1.963], [-3.846, 0.0, -1.178], [-5.77, 3.331, -1.178], [-1.923, 3.331, -1.178], [-3.846, 6.662, -1.178], [-5.77, -3.331, -1.178], [-7.693, 0.0, -1.178], [-1.923, 9.993, -1.178], [-3.846, 0.0, 1.178], [-5.77, 3.331, 1.178], [-1.923, 3.331, 1.178], [-3.846, 6.662, 1.178], [-5.77, -3.331, 1.178], [-7.693, 0.0, 1.178], [-1.923, 9.993, 1.178], [-1.923, 1.11, 1.963], [-3.846, 4.442, 1.963], [-7.693, -2.221, 1.963], [-1.923, 7.773, 1.963], [-3.846, -2.221, 1.963], [-5.77, 1.11, 1.963], [-7.693, 4.442, 1.963], [-1.923, 1.11, 4.318], [-3.846, 4.442, 4.318], [-7.693, -2.221, 4.318], [-1.923, 7.773, 4.318], [-3.846, -2.221, 4.318], [-5.77, 1.11, 4.318], [-7.693, 4.442, 4.318], [-7.693, -4.442, 5.104], [-1.923, 5.552, 5.104], [-5.77, -1.11, 5.104], [-7.693, 2.221, 5.104], [-1.923, -1.11, 5.104], [-3.846, 2.221, 5.104], [-5.77, 5.552, 5.104], [-1.898, -1.116, 7.396], [-1.99, 5.51, 7.42], [-5.825, -1.161, 7.433], [-7.682, 2.117, 7.478], [-5.812, 5.562, 7.499], [-3.887, 2.143, 7.526], [-7.688, -4.43, 7.531], [-9.582, 3.292, 8.168], [-5.809, 3.354, 8.247], [-1.978, 3.344, 8.253], [-3.86, -0.197, 8.256], [-3.814, 6.714, 8.251], [-7.776, -0.166, 8.304], [-5.802, -3.295, 8.376], [-5.658, 6.38, 9.914], [-5.775, 1.108, 10.199], [-2.071, 1.076, 10.405], [-9.335, 2.63, 10.408], [-3.393, 7.387, 10.489], [-2.108, 3.947, 10.574], [-5.873, 4.06, 10.642], [-7.848, -0.988, 10.653], [-3.8, -1.285, 10.705], [-5.784, -2.673, 10.762], [-7.193, -5.309, 11.732], [-7.549, 2.81, 11.903], [-7.814, -3.016, 11.921], [-2.259, 5.813, 11.925], [-4.661, 5.795, 12.032], [-3.941, 3.476, 12.068], [-5.101, -4.343, 12.423], [-8.03, 0.546, 12.466], [-3.02, 8.533, 13.467], [-3.31, 1.772, 13.53], [-5.882, 3.269, 13.586], [-0.913, 1.44, 13.61], [-1.849, 3.745, 13.588], [-5.319, -0.8, 13.594], [-8.282, 3.938, 13.921], [-8.483, -0.906, 14.307], [-7.562, 1.684, 14.518], [-2.995, 0.063, 15.058], [-4.007, 5.357, 15.084], [-6.831, -3.32, 15.335], [-6.767, 4.259, 15.665], [-2.262, 2.635, 15.71], [-5.01, 1.938, 16.355], [-0.214, 0.207, 16.495], [-7.052, -0.247, 16.431], [-4.699, -1.118, 16.658], [-1.805, 7.257, 16.281], [-2.259, -1.889, 16.627], [-4.171, -3.558, 16.953], [-1.338, 4.784, 16.882], [-3.558, 5.879, 17.877], [-6.593, -2.4, 17.982], [-5.564, 4.225, 18.186], [-0.781, 2.503, 18.092], [-3.156, 3.355, 18.154], [-6.012, -4.942, 18.161], [-7.687, 1.864, 18.392], [-2.928, 0.255, 18.5], [-5.821, -0.254, 19.089], [-2.864, 8.029, 19.044], [-8.792, -1.182, 19.737], [-3.968, -2.864, 19.782], [-4.943, 2.16, 19.717], [-7.772, -6.201, 19.699], [-4.064, 4.604, 20.352], [-6.98, -3.733, 20.361], [-2.128, 2.337, 20.911], [-6.936, 4.025, 20.984], [-4.271, 0.081, 21.244], [-9.073, 1.718, 21.229], [-6.694, 0.955, 21.365], [-1.885, -0.746, 21.258], [-6.182, -1.588, 21.564], [-3.366, 6.75, 21.581], [-3.703, -2.12, 22.631], [-8.523, -0.46, 22.561], [-5.701, -3.816, 22.853], [-2.719, 4.471, 22.698], [-5.084, 5.29, 22.895], [-8.041, -2.954, 22.824]]}, "structure_relaxed_in_r2scan": {"lattice_angstrom": [[-1.923, 9.993, 0.0], [-7.693, -6.662, 0.0], [2.724, 2.801, 39.067]], "species": ["La", "La", "Rh", "Rh", "La", "Rh", "La", "Si", "Rh", "Rh", "La", "Si", "Si", "Si", "La", "Rh", "Si", "Rh", "Si", "Si", "Si", "Si", "Si", "Rh", "Rh", "Rh", "Rh", "Si", "Rh", "Rh", "Si", "Si", "Si", "Rh", "Si", "Si", "Si", "Si", "Si", "Si", "Si", "Si", "Si", "Si", "Si", "Si", "Si", "Si", "Si", "Si", "Si", "Si", "Si", "Si", "Si", "Si", "Si", "Si", "Si", "Si", "Si", "Si", "Si", "Si", "Si", "Si", "Si", "Si", "Si", "Si", "Si", "Si", "Si", "Si", "Si", "Si", "Si", "Si", "Si", "Si", "Si", "Si", "Si", "Si", "Si", "Si", "Si", "Si", "Si", "Si", "Si", "Si", "Si", "Si", "Si", "Si", "Si", "Si", "Si", "Si", "Si", "Si", "Si", "Si", "Si", "Si", "Si", "Si", "Si", "Si", "Si", "Si", "Si", "Si", "Si", "Si", "Si", "Si", "Rh", "La", "La", "Si", "Si", "Si", "Si", "Si", "Si", "Si", "Si", "Rh", "Rh", "Rh", "Si", "Rh", "Rh", "Si", "La", "Si", "Si", "Rh", "Si", "La", "Si", "Rh", "Rh", "Rh", "La", "La", "Rh", "Rh", "La", "La", "Rh", "Rh", "Rh", "Rh", "Rh", "Rh", "Rh", "Rh", "Rh", "Rh", "Rh", "Rh", "La", "La", "Rh", "Rh", "La", "La", "Rh", "Rh", "Rh", "Rh", "La", "La", "Rh", "Rh", "Rh", "Rh", "Rh", "Rh", "Rh", "Rh", "Rh", "Rh", "Rh", "Rh"], "cartesian_positions_angstrom": [[-2.808, -2.194, -15.926], [-7.566, -0.613, -15.89], [-5.614, -2.853, -15.391], [-2.848, 5.539, -15.118], [-5.497, 4.453, -14.518], [-4.808, -0.489, -14.49], [-1.366, 3.026, -14.473], [-8.868, 3.638, -14.446], [-1.984, 8.082, -14.201], [-6.236, -4.467, -13.32], [-6.466, 1.322, -13.342], [-4.566, -2.566, -13.251], [-1.382, 6.004, -13.128], [-3.806, 6.896, -13.078], [-2.369, -0.041, -13.045], [-6.985, -1.8, -12.766], [-3.845, 2.609, -12.146], [-3.269, 4.892, -11.982], [-9.177, 1.848, -11.919], [-7.669, 3.765, -11.85], [-7.334, -4.166, -11.338], [-1.132, 4.526, -11.064], [-5.83, -0.823, -11.027], [-5.141, -3.077, -10.878], [-5.543, 3.547, -10.75], [-8.07, 0.014, -10.78], [-1.885, 2.397, -10.777], [-4.93, 5.878, -10.583], [-3.342, 7.658, -10.626], [-4.259, 0.819, -10.537], [-0.676, 0.227, -10.372], [-3.5, -1.412, -10.281], [-6.473, 1.52, -10.077], [-8.114, 4.55, -9.698], [-1.865, 3.239, -8.435], [-5.728, -3.286, -8.451], [-5.713, 3.349, -8.33], [-3.847, 6.686, -8.328], [-7.768, -0.07, -8.355], [-3.848, 0.021, -8.218], [-9.598, 3.316, -8.121], [-3.75, 4.414, -7.535], [-5.828, 1.087, -7.463], [-7.666, -2.285, -7.516], [-1.915, 7.737, -7.469], [-3.852, -2.263, -7.442], [-1.917, 1.112, -7.429], [-7.595, 4.478, -7.394], [-7.693, -2.221, -5.104], [-1.923, 7.773, -5.104], [-5.77, 1.11, -5.104], [-7.693, 4.442, -5.104], [-1.923, 1.11, -5.104], [-3.846, 4.442, -5.104], [-3.846, -2.221, -5.104], [-5.77, -1.11, -4.318], [-7.693, 2.221, -4.318], [-3.846, 2.221, -4.318], [-5.77, 5.552, -4.318], [-7.693, -4.442, -4.318], [-1.923, 5.552, -4.318], [-1.923, -1.11, -4.318], [-5.77, -1.11, -1.963], [-7.693, 2.221, -1.963], [-3.846, 2.221, -1.963], [-5.77, 5.552, -1.963], [-7.693, -4.442, -1.963], [-1.923, 5.552, -1.963], [-1.923, -1.11, -1.963], [-3.846, 0.0, -1.178], [-5.77, 3.331, -1.178], [-1.923, 3.331, -1.178], [-3.846, 6.662, -1.178], [-5.77, -3.331, -1.178], [-7.693, 0.0, -1.178], [-1.923, 9.993, -1.178], [-3.846, 0.0, 1.178], [-5.77, 3.331, 1.178], [-1.923, 3.331, 1.178], [-3.846, 6.662, 1.178], [-5.77, -3.331, 1.178], [-7.693, 0.0, 1.178], [-1.923, 9.993, 1.178], [-1.923, 1.11, 1.963], [-3.846, 4.442, 1.963], [-7.693, -2.221, 1.963], [-1.923, 7.773, 1.963], [-3.846, -2.221, 1.963], [-5.77, 1.11, 1.963], [-7.693, 4.442, 1.963], [-1.923, 1.11, 4.318], [-3.846, 4.442, 4.318], [-7.693, -2.221, 4.318], [-1.923, 7.773, 4.318], [-3.846, -2.221, 4.318], [-5.77, 1.11, 4.318], [-7.693, 4.442, 4.318], [-7.693, -4.442, 5.104], [-1.923, 5.552, 5.104], [-5.77, -1.11, 5.104], [-7.693, 2.221, 5.104], [-1.923, -1.11, 5.104], [-3.846, 2.221, 5.104], [-5.77, 5.552, 5.104], [-1.871, -1.111, 7.39], [-1.996, 5.499, 7.433], [-5.831, -1.159, 7.433], [-7.689, 2.136, 7.482], [-5.8, 5.614, 7.484], [-3.89, 2.158, 7.515], [-7.679, -4.424, 7.534], [-9.577, 3.302, 8.211], [-5.804, 3.418, 8.26], [-1.986, 3.335, 8.284], [-3.844, -0.201, 8.237], [-3.794, 6.733, 8.255], [-7.786, -0.156, 8.318], [-5.792, -3.284, 8.389], [-5.596, 6.433, 9.92], [-5.794, 1.161, 10.139], [-2.054, 1.077, 10.499], [-9.301, 2.603, 10.453], [-3.324, 7.371, 10.497], [-2.201, 3.94, 10.619], [-5.843, 4.132, 10.652], [-7.813, -0.972, 10.713], [-3.813, -1.232, 10.584], [-5.777, -2.634, 10.752], [-7.156, -5.344, 11.748], [-7.462, 2.82, 11.928], [-7.849, -3.058, 11.842], [-2.222, 5.817, 11.96], [-4.666, 5.824, 12.122], [-4.023, 3.463, 12.133], [-5.122, -4.308, 12.385], [-8.049, 0.594, 12.529], [-3.002, 8.555, 13.557], [-3.18, 1.855, 13.594], [-5.906, 3.413, 13.696], [-0.838, 1.489, 13.649], [-1.791, 3.831, 13.602], [-5.299, -0.574, 13.445], [-8.209, 4.028, 13.975], [-8.485, -0.818, 14.38], [-7.569, 1.771, 14.582], [-2.859, 0.143, 15.077], [-3.996, 5.399, 15.18], [-6.762, -3.238, 15.281], [-6.735, 4.269, 15.835], [-2.162, 2.759, 15.745], [-4.963, 1.921, 16.398], [-0.181, 0.287, 16.569], [-6.969, -0.097, 16.569], [-4.761, -1.303, 16.036], [-1.787, 7.348, 16.384], [-2.302, -1.811, 16.705], [-4.16, -3.53, 17.185], [-1.27, 4.857, 17.055], [-3.548, 5.9, 17.883], [-6.445, -2.365, 17.93], [-5.539, 4.181, 18.272], [-0.73, 2.588, 18.215], [-3.116, 3.339, 18.187], [-6.013, -4.96, 18.222], [-7.67, 1.939, 18.513], [-3.009, 0.191, 18.547], [-5.869, -0.301, 19.238], [-2.825, 8.042, 19.109], [-8.785, -1.137, 19.775], [-3.93, -2.958, 19.891], [-4.874, 2.124, 19.793], [-7.82, -6.148, 19.824], [-4.001, 4.573, 20.423], [-6.952, -3.668, 20.399], [-2.09, 2.345, 21.019], [-6.941, 3.966, 21.089], [-4.288, 0.034, 21.342], [-9.086, 1.788, 21.422], [-6.679, 0.965, 21.454], [-1.919, -0.784, 21.273], [-6.224, -1.614, 21.734], [-3.324, 6.712, 21.741], [-3.724, -2.186, 22.603], [-8.52, -0.5, 22.505], [-5.733, -3.962, 22.845], [-2.684, 4.382, 22.813], [-5.053, 5.211, 22.988], [-7.981, -2.926, 23.252]]}}, {"contact_face": "(0001)", "contact_strains_percent": [-4.3, -4.3], "area_angstrom2": 89.7, "formula": "La25Rh83Si105", "electron_barrier_eV": 0.58, "hole_barrier_eV": 0.54, "interface_energy_J_per_m2": -1.64, "rough_electron_barriers_at_the_semiconductors_upper_and_lower_faces_from_the_field_in_its_middle_eV": [0.45, 0.71], "depth_of_the_deepest_atom_whose_bonding_differs_from_the_bulks_angstrom": 4.0, "k_mesh": [4, 4, 1], "largest_force_eV_per_angstrom": 0.142, "relaxation_settled": true, "thickest_mixed_layer_angstrom": 3.4, "contact_atoms": 108, "contact_atoms_over_3.6_angstrom_from_the_semiconductors": 63, "structure_from_the_learned_potential": {"lattice_angstrom": [[-1.923, 9.993, 0.0], [-7.693, -6.662, 0.0], [-1.239, -0.336, 42.687]], "species": ["La", "La", "La", "La", "Rh", "Rh", "Rh", "Rh", "Rh", "Rh", "Rh", "Si", "Si", "Si", "Si", "Si", "Rh", "Rh", "Rh", "Rh", "Rh", "Rh", "Si", "Rh", "Si", "Si", "Si", "Rh", "Rh", "Si", "Si", "Si", "Si", "Rh", "Si", "Rh", "Rh", "Si", "Si", "Si", "Si", "Si", "Si", "Si", "Si", "Si", "Si", "Si", "Si", "Si", "Si", "Si", "Si", "Si", "Si", "Si", "Si", "Si", "Si", "Si", "Si", "Si", "Si", "Si", "Si", "Si", "Si", "Si", "Si", "Si", "Si", "Si", "Si", "Si", "Si", "Si", "Si", "Si", "Si", "Si", "Si", "Si", "Si", "Si", "Si", "Si", "Si", "Si", "Si", "Si", "Si", "Si", "Si", "Si", "Si", "Si", "Si", "Si", "Si", "Si", "Si", "Si", "Si", "Si", "Si", "Si", "Si", "Si", "Si", "Si", "Si", "Si", "Si", "Si", "Si", "Si", "Si", "Si", "Si", "Rh", "Si", "Si", "Rh", "La", "Rh", "Rh", "Rh", "Rh", "Si", "Si", "Rh", "Rh", "Si", "Si", "Rh", "Rh", "Si", "Si", "Si", "Rh", "Rh", "La", "La", "La", "La", "Rh", "Rh", "Rh", "Rh", "La", "La", "La", "La", "Rh", "Rh", "Rh", "Rh", "Rh", "Rh", "Rh", "Rh", "Rh", "Rh", "Rh", "Rh", "Rh", "Rh", "Rh", "Rh", "La", "La", "La", "La", "Rh", "Rh", "Rh", "Rh", "Rh", "Rh", "Rh", "Rh", "Rh", "Rh", "Rh", "Rh", "Rh", "Rh", "Rh", "Rh", "La", "La", "La", "La", "Rh", "Rh", "Rh", "Rh", "La", "La", "La", "La", "Rh", "Rh", "Rh", "Rh", "Rh", "Rh", "Rh", "Rh", "Rh", "Rh", "Rh", "Rh"], "cartesian_positions_angstrom": [[-5.275, 1.589, -15.136], [-4.362, -3.535, -15.03], [-1.586, 4.636, -14.95], [-0.736, 0.098, -14.841], [-6.468, -1.214, -14.882], [-3.294, 7.106, -14.78], [-8.294, 0.801, -14.813], [-4.413, 4.265, -14.776], [-3.46, -0.748, -14.726], [-7.191, -3.922, -14.756], [-7.523, 3.675, -14.772], [-5.038, -0.921, -13.054], [-2.534, -1.998, -12.931], [-7.665, 2.067, -12.966], [-6.205, -4.844, -12.872], [-3.824, 3.284, -12.75], [-3.558, 5.61, -12.415], [-7.287, -0.349, -12.243], [-6.198, 3.86, -12.363], [-2.097, 7.868, -12.173], [-4.962, 1.343, -12.099], [-0.676, 2.296, -11.895], [-1.338, 4.792, -11.848], [-4.279, -3.359, -11.667], [-1.171, -0.087, -11.508], [-2.88, 1.609, -11.098], [-5.69, -1.703, -10.89], [-3.436, -0.682, -10.858], [-8.614, 3.445, -10.742], [-4.922, 4.825, -10.619], [-3.977, 7.273, -10.553], [-6.339, -4.177, -10.471], [-8.242, 0.995, -10.425], [-2.792, 3.78, -10.371], [-6.272, 2.64, -10.358], [-7.675, -2.235, -9.86], [-6.041, 0.304, -9.722], [-3.787, -0.074, -8.491], [-9.504, 3.387, -8.469], [-1.923, 3.258, -8.281], [-3.761, 4.515, -7.498], [-3.832, 6.76, -8.244], [-5.842, -3.317, -8.21], [-7.801, -0.001, -8.162], [-5.749, 3.503, -8.19], [-1.882, 1.039, -7.535], [-1.943, 7.91, -7.463], [-3.881, -2.193, -7.471], [-5.681, 1.218, -7.493], [-7.735, 4.476, -7.413], [-7.778, -2.237, -7.402], [-7.693, -2.221, -5.104], [-1.923, 7.773, -5.104], [-5.77, 1.11, -5.104], [-7.693, 4.442, -5.104], [-1.923, 1.11, -5.104], [-3.846, 4.442, -5.104], [-3.846, -2.221, -5.104], [-5.77, -1.11, -4.318], [-7.693, 2.221, -4.318], [-3.846, 2.221, -4.318], [-5.77, 5.552, -4.318], [-7.693, -4.442, -4.318], [-1.923, 5.552, -4.318], [-1.923, -1.11, -4.318], [-5.77, -1.11, -1.963], [-7.693, 2.221, -1.963], [-3.846, 2.221, -1.963], [-5.77, 5.552, -1.963], [-7.693, -4.442, -1.963], [-1.923, 5.552, -1.963], [-1.923, -1.11, -1.963], [-3.846, 0.0, -1.178], [-5.77, 3.331, -1.178], [-1.923, 3.331, -1.178], [-3.846, 6.662, -1.178], [-5.77, -3.331, -1.178], [-7.693, 0.0, -1.178], [-1.923, 9.993, -1.178], [-3.846, 0.0, 1.178], [-5.77, 3.331, 1.178], [-1.923, 3.331, 1.178], [-3.846, 6.662, 1.178], [-5.77, -3.331, 1.178], [-7.693, 0.0, 1.178], [-1.923, 9.993, 1.178], [-1.923, 1.11, 1.963], [-3.846, 4.442, 1.963], [-7.693, -2.221, 1.963], [-1.923, 7.773, 1.963], [-3.846, -2.221, 1.963], [-5.77, 1.11, 1.963], [-7.693, 4.442, 1.963], [-1.923, 1.11, 4.318], [-3.846, 4.442, 4.318], [-7.693, -2.221, 4.318], [-1.923, 7.773, 4.318], [-3.846, -2.221, 4.318], [-5.77, 1.11, 4.318], [-7.693, 4.442, 4.318], [-7.693, -4.442, 5.104], [-1.923, 5.552, 5.104], [-5.77, -1.11, 5.104], [-7.693, 2.221, 5.104], [-1.923, -1.11, 5.104], [-3.846, 2.221, 5.104], [-5.77, 5.552, 5.104], [-7.651, -6.672, 7.343], [-7.483, 2.252, 7.426], [-1.895, 5.622, 7.435], [-5.672, -1.162, 7.468], [-5.59, 5.463, 7.481], [-1.932, -1.153, 7.483], [-3.728, 2.247, 7.52], [-7.639, -4.357, 7.454], [-7.628, 0.02, 8.11], [-5.621, -3.414, 8.223], [-1.865, 3.456, 8.358], [-3.766, 6.568, 8.512], [-1.843, 1.017, 8.673], [-5.632, 3.334, 8.492], [-4.049, -0.064, 8.781], [-2.431, -1.5, 9.898], [-8.446, 3.2, 10.141], [-6.26, -0.413, 10.016], [-5.922, 5.67, 10.073], [-6.797, -3.257, 10.256], [-4.431, 1.932, 10.105], [-8.495, -1.219, 10.254], [-4.716, -2.16, 10.636], [-1.924, 3.409, 10.674], [-2.998, 6.204, 10.757], [-2.128, 0.727, 11.019], [-4.053, 4.222, 11.216], [-6.092, 3.533, 11.989], [-8.388, 0.73, 11.717], [-6.049, 1.16, 11.741], [-5.658, -4.478, 11.944], [-2.904, 8.413, 11.877], [-4.113, -0.326, 11.892], [-0.348, 1.692, 12.196], [-7.275, -1.74, 12.983], [-5.014, 6.711, 13.155], [-3.572, 2.001, 13.454], [-8.567, 3.221, 13.788], [-2.95, 4.541, 13.498], [-1.826, -0.522, 13.897], [-6.57, 1.263, 14.03], [-5.775, -3.822, 14.195], [-1.876, 7.037, 14.789], [-5.67, 3.994, 15.139], [-4.665, -0.943, 14.988], [-0.856, 2.394, 15.119], [-4.246, -3.501, 16.477], [-0.387, -0.243, 16.399], [-5.204, 1.478, 16.452], [-1.349, 4.813, 16.55], [-6.175, -5.194, 16.562], [-2.29, -1.887, 16.246], [-7.142, -0.206, 16.242], [-3.264, 3.135, 16.552], [-6.622, -2.662, 16.631], [-2.778, 0.635, 16.488], [-7.628, 2.258, 16.624], [-3.758, 5.621, 16.471], [-8.658, 3.439, 18.716], [-4.696, 6.731, 18.651], [-7.628, -1.48, 18.71], [-3.775, 1.738, 18.682], [-1.837, 7.317, 18.662], [-5.699, 3.93, 18.782], [-0.877, 2.332, 18.782], [-4.683, -1.064, 18.708], [-5.62, -3.845, 18.742], [-1.799, -0.508, 18.662], [-6.584, 1.071, 18.697], [-2.81, 4.559, 18.726], [-6.157, -5.201, 20.973], [-2.312, -1.871, 20.859], [-7.106, -0.202, 20.96], [-3.266, 3.127, 20.912], [-7.606, 2.289, 20.848], [-3.767, 5.625, 20.938], [-6.644, -2.701, 20.871], [-2.794, 0.623, 20.871], [-0.4, -0.201, 20.968], [-4.232, -3.528, 20.956], [-1.35, 4.801, 20.957], [-5.194, 1.465, 20.936], [-1.846, 7.296, 22.437], [-5.673, 3.948, 22.493], [-0.883, 2.298, 22.501], [-4.694, -1.033, 22.474], [-8.581, 3.387, 23.291], [-4.711, 6.742, 23.294], [-7.577, -1.602, 23.262], [-3.74, 1.739, 23.255], [-5.653, -3.82, 24.024], [-1.818, -0.501, 24.055], [-6.666, 1.182, 23.974], [-2.785, 4.55, 24.03], [-7.115, 3.694, 25.617], [-3.256, 7.042, 25.625], [-6.129, -1.319, 25.6], [-2.308, 2.031, 25.568], [-9.046, 2.012, 25.656], [-5.158, 5.345, 25.675], [-8.055, -2.989, 25.596], [-4.217, 0.351, 25.546], [-7.622, -5.482, 25.623], [-3.733, -2.14, 25.67], [-8.548, -0.471, 25.54], [-4.712, 2.853, 25.528]]}, "structure_relaxed_in_r2scan": {"lattice_angstrom": [[-1.923, 9.993, 0.0], [-7.693, -6.662, 0.0], [-1.362, -0.32, 42.868]], "species": ["La", "La", "La", "La", "Rh", "Rh", "Rh", "Rh", "Rh", "Rh", "Rh", "Si", "Si", "Si", "Si", "Si", "Rh", "Rh", "Rh", "Rh", "Rh", "Rh", "Si", "Rh", "Si", "Si", "Si", "Rh", "Rh", "Si", "Si", "Si", "Si", "Rh", "Si", "Rh", "Rh", "Si", "Si", "Si", "Si", "Si", "Si", "Si", "Si", "Si", "Si", "Si", "Si", "Si", "Si", "Si", "Si", "Si", "Si", "Si", "Si", "Si", "Si", "Si", "Si", "Si", "Si", "Si", "Si", "Si", "Si", "Si", "Si", "Si", "Si", "Si", "Si", "Si", "Si", "Si", "Si", "Si", "Si", "Si", "Si", "Si", "Si", "Si", "Si", "Si", "Si", "Si", "Si", "Si", "Si", "Si", "Si", "Si", "Si", "Si", "Si", "Si", "Si", "Si", "Si", "Si", "Si", "Si", "Si", "Si", "Si", "Si", "Si", "Si", "Si", "Si", "Si", "Si", "Si", "Si", "Si", "Si", "Si", "Rh", "Si", "Si", "Rh", "La", "Rh", "Rh", "Rh", "Rh", "Si", "Si", "Rh", "Rh", "Si", "Si", "Rh", "Rh", "Si", "Si", "Si", "Rh", "Rh", "La", "La", "La", "La", "Rh", "Rh", "Rh", "Rh", "La", "La", "La", "La", "Rh", "Rh", "Rh", "Rh", "Rh", "Rh", "Rh", "Rh", "Rh", "Rh", "Rh", "Rh", "Rh", "Rh", "Rh", "Rh", "La", "La", "La", "La", "Rh", "Rh", "Rh", "Rh", "Rh", "Rh", "Rh", "Rh", "Rh", "Rh", "Rh", "Rh", "Rh", "Rh", "Rh", "Rh", "La", "La", "La", "La", "Rh", "Rh", "Rh", "Rh", "La", "La", "La", "La", "Rh", "Rh", "Rh", "Rh", "Rh", "Rh", "Rh", "Rh", "Rh", "Rh", "Rh", "Rh"], "cartesian_positions_angstrom": [[-5.2, 1.613, -15.145], [-4.274, -3.548, -14.998], [-1.533, 4.568, -14.982], [-0.73, 0.208, -14.714], [-6.317, -1.24, -14.87], [-3.186, 7.126, -14.842], [-8.258, 0.784, -14.853], [-4.311, 4.273, -14.813], [-3.322, -0.81, -14.801], [-7.068, -3.879, -14.821], [-7.581, 3.668, -14.792], [-4.868, -0.815, -13.065], [-2.412, -2.029, -12.946], [-7.621, 2.064, -13.023], [-6.132, -4.796, -12.879], [-3.82, 3.305, -12.749], [-3.42, 5.624, -12.469], [-7.167, -0.312, -12.271], [-6.186, 3.839, -12.401], [-1.982, 7.871, -12.169], [-4.876, 1.386, -12.023], [-0.547, 2.29, -11.889], [-1.154, 4.802, -11.911], [-4.17, -3.411, -11.639], [-1.092, -0.172, -11.393], [-2.738, 1.57, -11.183], [-5.62, -1.708, -10.956], [-3.369, -0.69, -10.852], [-8.53, 3.454, -10.725], [-4.789, 4.779, -10.676], [-3.927, 7.249, -10.546], [-6.216, -4.183, -10.44], [-8.142, 0.996, -10.428], [-2.66, 3.747, -10.536], [-6.206, 2.66, -10.333], [-7.563, -2.278, -9.862], [-5.98, 0.285, -9.724], [-3.773, -0.079, -8.468], [-9.497, 3.394, -8.47], [-1.995, 3.269, -8.336], [-3.776, 4.513, -7.461], [-3.798, 6.739, -8.238], [-5.819, -3.299, -8.176], [-7.746, 0.014, -8.149], [-5.746, 3.47, -8.147], [-1.883, 1.067, -7.547], [-1.92, 7.908, -7.466], [-3.845, -2.201, -7.474], [-5.691, 1.202, -7.473], [-7.728, 4.479, -7.414], [-7.804, -2.247, -7.426], [-7.693, -2.221, -5.104], [-1.923, 7.773, -5.104], [-5.77, 1.11, -5.104], [-7.693, 4.442, -5.104], [-1.923, 1.11, -5.104], [-3.846, 4.442, -5.104], [-3.846, -2.221, -5.104], [-5.77, -1.11, -4.318], [-7.693, 2.221, -4.318], [-3.846, 2.221, -4.318], [-5.77, 5.552, -4.318], [-7.693, -4.442, -4.318], [-1.923, 5.552, -4.318], [-1.923, -1.11, -4.318], [-5.77, -1.11, -1.963], [-7.693, 2.221, -1.963], [-3.846, 2.221, -1.963], [-5.77, 5.552, -1.963], [-7.693, -4.442, -1.963], [-1.923, 5.552, -1.963], [-1.923, -1.11, -1.963], [-3.846, 0.0, -1.178], [-5.77, 3.331, -1.178], [-1.923, 3.331, -1.178], [-3.846, 6.662, -1.178], [-5.77, -3.331, -1.178], [-7.693, 0.0, -1.178], [-1.923, 9.993, -1.178], [-3.846, 0.0, 1.178], [-5.77, 3.331, 1.178], [-1.923, 3.331, 1.178], [-3.846, 6.662, 1.178], [-5.77, -3.331, 1.178], [-7.693, 0.0, 1.178], [-1.923, 9.993, 1.178], [-1.923, 1.11, 1.963], [-3.846, 4.442, 1.963], [-7.693, -2.221, 1.963], [-1.923, 7.773, 1.963], [-3.846, -2.221, 1.963], [-5.77, 1.11, 1.963], [-7.693, 4.442, 1.963], [-1.923, 1.11, 4.318], [-3.846, 4.442, 4.318], [-7.693, -2.221, 4.318], [-1.923, 7.773, 4.318], [-3.846, -2.221, 4.318], [-5.77, 1.11, 4.318], [-7.693, 4.442, 4.318], [-7.693, -4.442, 5.104], [-1.923, 5.552, 5.104], [-5.77, -1.11, 5.104], [-7.693, 2.221, 5.104], [-1.923, -1.11, 5.104], [-3.846, 2.221, 5.104], [-5.77, 5.552, 5.104], [-7.645, -6.66, 7.524], [-7.483, 2.211, 7.421], [-1.895, 5.639, 7.443], [-5.662, -1.136, 7.448], [-5.65, 5.487, 7.513], [-1.927, -1.145, 7.48], [-3.756, 2.288, 7.497], [-7.65, -4.328, 7.459], [-7.601, -0.005, 8.164], [-5.652, -3.372, 8.269], [-1.911, 3.498, 8.401], [-3.8, 6.569, 8.518], [-1.918, 1.066, 8.618], [-5.634, 3.297, 8.458], [-4.135, 0.0, 8.845], [-2.426, -1.438, 9.846], [-8.274, 3.026, 10.212], [-6.323, -0.406, 10.161], [-5.981, 5.657, 10.253], [-6.817, -3.27, 10.326], [-4.538, 1.969, 10.263], [-8.556, -1.177, 10.325], [-4.718, -2.148, 10.621], [-1.986, 3.486, 10.772], [-3.073, 6.271, 10.784], [-2.293, 0.872, 10.932], [-4.144, 4.256, 11.173], [-6.109, 3.492, 12.138], [-8.509, 0.678, 11.917], [-6.097, 1.092, 11.929], [-5.735, -4.501, 12.007], [-3.027, 8.624, 11.931], [-4.1, -0.348, 11.906], [-0.442, 1.541, 12.122], [-7.363, -1.818, 13.07], [-5.026, 6.705, 13.224], [-3.6, 2.05, 13.536], [-8.616, 3.248, 13.892], [-2.96, 4.669, 13.443], [-1.924, -0.527, 14.049], [-6.663, 1.208, 14.197], [-5.801, -3.883, 14.282], [-1.895, 7.088, 14.93], [-5.682, 3.977, 15.183], [-4.736, -0.989, 15.03], [-0.924, 2.361, 15.147], [-4.28, -3.567, 16.599], [-0.44, -0.232, 16.519], [-5.243, 1.46, 16.566], [-1.377, 4.765, 16.612], [-6.231, -5.204, 16.74], [-2.349, -1.895, 16.516], [-7.16, -0.208, 16.576], [-3.299, 3.106, 16.708], [-6.655, -2.685, 16.601], [-2.84, 0.604, 16.576], [-7.662, 2.267, 16.658], [-3.778, 5.598, 16.483], [-8.654, 3.285, 18.814], [-4.747, 6.652, 18.743], [-7.661, -1.66, 18.792], [-3.81, 1.66, 18.792], [-1.874, 7.266, 18.784], [-5.725, 3.957, 18.892], [-0.903, 2.281, 18.878], [-4.742, -1.035, 18.82], [-5.683, -3.69, 18.857], [-1.844, -0.458, 18.805], [-6.655, 1.225, 18.843], [-2.81, 4.62, 18.84], [-6.202, -5.2, 20.995], [-2.357, -1.873, 20.991], [-7.159, -0.205, 20.998], [-3.305, 3.129, 20.998], [-7.634, 2.296, 21.055], [-3.791, 5.631, 21.048], [-6.671, -2.696, 21.063], [-2.826, 0.631, 21.007], [-0.438, -0.206, 21.035], [-4.267, -3.542, 21.037], [-1.385, 4.798, 21.057], [-5.231, 1.471, 21.036], [-1.872, 7.311, 22.6], [-5.702, 3.971, 22.65], [-0.905, 2.305, 22.64], [-4.735, -1.022, 22.607], [-8.606, 3.429, 23.433], [-4.746, 6.758, 23.427], [-7.618, -1.564, 23.412], [-3.767, 1.755, 23.406], [-5.688, -3.808, 24.174], [-1.857, -0.471, 24.207], [-6.699, 1.204, 24.108], [-2.808, 4.57, 24.164], [-7.158, 3.734, 25.838], [-3.274, 7.1, 25.751], [-6.172, -1.282, 25.757], [-2.352, 2.045, 25.738], [-9.065, 2.036, 25.752], [-5.172, 5.365, 25.848], [-8.101, -2.946, 25.758], [-4.256, 0.354, 25.663], [-7.658, -5.446, 25.765], [-3.793, -2.146, 25.798], [-8.588, -0.442, 25.803], [-4.762, 2.861, 25.649]]}}], "notes_on_the_results": {"notes": ["at electron barriers under 0.11 eV the Fermi level is inside r²SCAN's own conduction band, whose electrons may hold the barrier up", "in all of its cells the two crystals have mixed, so the interface isn't abrupt: the barrier there is that of the mixed layer found, and not of the contact's own crystal and face, and the interface energy includes the heat of that reaction, as far as this thin cell and short search let it go", "the search could add or remove atoms at the chemical potentials given, as if from a reservoir, and the interface energy includes what that gained; had the two crystals been their only source, with pure elements left over, the same cells would give −1.63 J/m², or less if those elements reacted in turn"]}, "run_times": ["structure search with the learned potential PET-MAD, 4 runs (179 to 213 atoms): 669 to 1,050 s each on 16 vCPUs (AMD EPYC, Intel Xeon).", "r²SCAN relaxation in our DFT code, 4 runs (179 to 213 atoms): 369 to 1,100 s each on 16 vCPUs (AMD EPYC).", "r²SCAN single point in our DFT code (207 atoms): 574 s on 60 vCPUs (AMD EPYC).", "r²SCAN single point in our DFT code (179 atoms): 441 s on 16 vCPUs (AMD EPYC).", "r²SCAN single point in our DFT code, 2 runs (188 to 213 atoms): 195 to 245 s each on 60 vCPUs (AMD EPYC)."]}